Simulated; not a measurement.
{"formula": "K3BS3O12", "space_group": "Ibca", "property": "orbital make-up of the electronic states", "method": {"name": "r²SCAN, with Löwdin's projections of the states", "program": "our DFT code", "known_error": "In our tests on 61 crystals, our DFT code and VASP agreed within 0.05 eV on a centre and 1 point on a share nine times in ten, but another choice of orbitals often changes a share by 10 to 60% of itself, and typically moves a centre by 0.1 eV, or by 0.3 for an early metal's d and 0.7 for a metal's p."}, "notes": ["Our DFT code projects the states on free atoms' orbitals, made orthogonal by Löwdin's method, and our own script averages over energy, so counts and shares are approximate.", "A shell's centre is the mean energy of the middle 80% of its filled states, over all its element's atoms, and its marks are the means around their 10% and 90% points. Its count includes its share of the bonds, so a formally empty shell has one too.", "Energies are from the valence-band top, and states are counted down to −12 eV, or −17 for K 3p. A shell may have gaps between its marks, so its centre is a mean and needn't be a level. Weight in a distant band can pull a mark far out, and the centre too.", "The shares of the highest filled and the lowest empty state are means over any states that are degenerate with them. Those within 0.3 eV can differ, since a flatter band nearby can outweigh that state.", "The remaining notes are on the crystal's structure and ground state.", "The gap in r²SCAN is typically 20 to 30% too narrow, by our tests."], "caution": "Some of these results are doubtful; see the notes after them.", "values": {"filled_shells": {"K 3p": {"electrons_per_atom": 6.0, "centre_eV": -10.91, "lower_mark_eV": -11.4, "upper_mark_eV": -10.7}, "B 2p": {"electrons_per_atom": 1.1, "centre_eV": -7.8, "lower_mark_eV": -10.7, "upper_mark_eV": -3.8}, "S 3p": {"electrons_per_atom": 1.3, "centre_eV": -6.33, "lower_mark_eV": -9.5, "upper_mark_eV": -3.5}, "O 2p": {"electrons_per_atom": 4.8, "centre_eV": -3.11, "lower_mark_eV": -7.4, "upper_mark_eV": -0.5}}, "shares_within_0.3_eV_of_the_valence_band_top_percent": {"O 2p": 99, "the rest": 1}, "shares_within_0.3_eV_of_the_conduction_band_bottom_percent": {"O 2p": 6, "S 3p": 1, "the rest": 93}, "shares_of_the_highest_filled_state_percent": {"O 2p": 99, "the rest": 1}, "shares_of_the_lowest_empty_state_percent": {"O 2p": 5, "the rest": 95}}, "structure": {"cell": {"a": 7.039, "b": 14.301, "c": 22.535}, "sites": [["K", "8d", 0.25, 0.0576, 0], ["K", "16f", 0.1411, 0.115, 0.3208], ["B", "8e", 0, 0.25, 0.0831], ["S", "8d", 0.25, 0.3139, 0], ["S", "16f", 0.1485, 0.1212, 0.1573], ["O", "16f", 0.0144, 0.1642, 0.6159], ["O", "16f", 0.0405, 0.0773, 0.2047], ["O", "16f", 0.0982, 0.1319, 0.4744], ["O", "16f", 0.1744, 0.2431, 0.0453], ["O", "16f", 0.2304, 0.1975, 0.8233], ["O", "16f", 0.2483, 0.0534, 0.1202]], "relaxed_in": "r²SCAN", "starting_structure": "a calculated one from the Materials Project"}, "ground_state": {"method": "r²SCAN", "program": "our DFT code", "energy_above_hull_meV_per_atom": 0, "magnetic_order": "none"}, "notes_on_the_results": {"notes": ["What a shell has below the lowest energy that is counted, as in the 2s bands of N, O and F, is left out, so its count can be short. That limit may run through a band here, so the marks and centres of B 2p may depend on it.", "The highest energy at which K 3p holds most of the states is −10.65 eV, and the next band begins 0.05 eV above that.", "The rest of the states lies in shells that aren't named, such as most elements' outer s, or in no orbital, as between the atoms. At the conduction-band bottom it is so large that the named shells are a poor description. Most metals' empty p shells aren't projected on, so their neighbours' counts and shares take in part of that weight."]}, "run_times": {"this_property": ["Our DFT code, r²SCAN single point with density of states (76 atoms, 4×4×4 k-mesh, 9×9×9 k-mesh for the density of states): 18 min on 16 vCPUs (Intel Xeon)."]}}